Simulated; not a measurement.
{"fragment": "CHCCHCHC", "formula": "C5H3", "face": "Co(0001)", "about": "Part of a network of reactions for the thermal atomic layer deposition of Co on itself. The slab was cut from the crystal at rev-vdW-DF2's lattice (a = 2.478, c = 4.003 Å), and is 6.0 Å thick, with its lowest 50% of atoms held. It's a magnet in rev-vdW-DF2, with up to 1.7 μB on an atom, and the learned potentials that proposed its structures take no spin. In rev-vdW-DF2's tests of this slab with Cl, CO and an adatom, a finer k-mesh than the energies' moved an energy of adsorption by up to 0.02 eV (1.2%), a wider cell (where the site was the same) by 0.01 eV (0.7%), and more held layers by 0.02 eV (0.9%), where the percentages are of those energies' mean size. r²SCAN+rVV10 makes the clean slab a stronger magnet than rev-vdW-DF2 does (1.80 μB an atom against 1.67), and can stand apart on it: counted from CH₄ and H₂, it puts a C atom 0.67 eV higher, against at most 0.13 on the pure metals without spin.", "method": "Plane-wave PAW DFT. rev-vdW-DF2 made the structures and vibrations, from starts that learned potentials proposed, and r²SCAN+rVV10, optB88-vdW and RPBE are single points on those structures. optB88-vdW is close kin to rev-vdW-DF2, so their agreement shows little, and RPBE has no dispersion, so it binds large fragments too weakly. A star marks what is adsorbed. Each fragment is alone in its cell on a clean face, where a film that grows is crowded and rough. Energies are electronic, with no zero-point energy unless they say so. The slab is Co64, with its lowest 32 atoms held, in a cell of 0.85 nm² by 22.5 Å, with a dipole correction. Its k-mesh is 2×2 shifted for structures and 3×3 shifted for energies, which are extrapolated from a Gaussian smearing of 0.2 eV. Each energy had a search for lower electronic states. rev-vdW-DF2's also tested for a magnet, and the other methods have spin only where it found one. Free molecules and solids were relaxed in rev-vdW-DF2 too, in cells and meshes of their own, and each method has one cutoff for them and the slab. Atoms count as bonded within 1.22 times the sum of their covalent radii plus 0.1 Å, and hollows of different stacking aren't told apart. Wavenumbers are with the slab held still, so by the reduced mass the stretch of a bond to one of its atoms is too low, by up to about half where that atom is much the lighter.", "search": "The learned potential PET-MAD relaxed 112 starts, which were made by docking it at random sites. It then tried 96 changes to the lowest. Another learned potential relaxed 144 more starts. DFT relaxed 4 of the proposed structures.", "known_errors": ["Against 9 binding energies of H, O and small molecules on Ru, Rh and Ir, derived from measurements, the mean absolute error was 0.33 eV (29% of the mean size) in rev-vdW-DF2, 0.49 (43%) in r²SCAN+rVV10, 0.33 (29%) in optB88-vdW and 0.29 (25%) in RPBE. In rev-vdW-DF2, all of them were too strong. RPBE's error is mostly that of NH₃ and two alkanes, which it binds too weakly or not at all. In rev-vdW-DF2, 7 differences between them of over 0.2 eV (0.61 on average) were 25% off, and 100% had the right sign. So rev-vdW-DF2 missed our pass mark (0.2 eV and 25%, with differences under 50% off and 85% right in sign). Trends between faces are barely tested. No measured case had a halogen, a precursor or a large ligand, or was on Mo or a compound.", "A random 75 early fragments were searched again, about three times as hard and from another seed. In rev-vdW-DF2 that found a state over 0.1 eV lower (3% of a mean formation energy) in 6 of them, by at most 0.8 eV. The larger ones among them had had about 50 to 65 starts on PET-MAD, where later ones have 112."], "first_starts_that_became_something_else_on_PET-MAD": {"CHCCHCCH*": 3, "CHCHCCCH*": 1, "CHCCHCC* + H*": 1, "cyclo[CCHCCHCH]*": 1, "others": 2}, "formation_energy_eV": {"reaction": "5 CH4(g) → CHCCHCHC* + 8.5 H2(g)", "rev-vdW-DF2": 5.23, "r²SCAN+rVV10": 6.34, "optB88-vdW": 5.34, "RPBE": 7.09, "range": "1.86 eV, 31% of their mean size (1.11 eV without RPBE)", "signs": "agree"}, "in_rev-vdW-DF2": {"bonded": "C to 3 Co (×3)", "bonds_to_the_slab_Å": {"C1–Co(s)": [1.88, 1.89, 1.89], "C6–Co(s)": [2.03, 2.09, 2.11], "C7–Co(s)": [2.01, 2.01, 2.02]}, "own_bonds_Å": {"C1–C2": 1.44, "C2–H3": 1.09, "C2–C4": 1.37, "C4–H5": 1.1, "C4–C6": 1.45, "C6–C7": 1.41, "C7–H8": 1.1}, "bader_charge_e": -1.16, "bader_charges_e": {"C1": -0.52, "C2": -0.01, "H3": 0.05, "C4": 0.01, "H5": 0.04, "C6": -0.34, "C7": -0.46, "H8": 0.07}, "work_function_eV": {"clean": 5.21, "with_it": 4.53}, "d_band_centre_of_the_bonded_atoms_when_clean_eV": -1.39, "moment_of_the_cell_μB": {"clean": 106.89, "with_it": 103.59}, "largest_move_of_a_slab_atom_Å": 0.1, "wavenumbers_cm-1": "117 197 262 302 355 367 389 452 495 513 705 714 759 887 893 1020 1110 1112 1236 1352 1430 2949 3037 3061", "poses_and_their_eV_above_it_on_the_structures_mesh": [["C to 3 Co (×3)", 0.0], ["C to 3 Co (×3); C to 1 Co (×2)", 0.11], ["C to 3 Co (×3)", 0.16], ["C to 3 Co (×3); C to 1 Co (×2)", 0.18]], "structure_Å": "C1 0.00 0.00 1.22; C2 -0.43 -0.24 2.57; H3 0.16 0.10 3.43; C4 -1.62 -0.92 2.71; H5 -2.03 -1.15 3.70; C6 -2.33 -1.34 1.52; C7 -3.55 -2.05 1.44; H8 -4.08 -2.36 2.35; Co(s) -1.21 -0.70 -0.04; Co(s) 0.09 1.49 0.07; Co(s) 1.34 -0.67 0.07; Co(s) -2.33 -2.86 0.06; Co(s) -3.63 -0.58 0.07; Co(s) -4.83 -2.79 0.06"}, "run_times": ["a search for a fragment's poses with the learned potential PET-MAD (72 atoms): 525 s on 16 vCPUs (AMD EPYC).", "relaxations with a learned potential, and not DFT (72 atoms): 22 s on one shared H100.", "rev-vdW-DF2 relaxation of a slab, 5 runs (64 to 72 atoms): 82 to 340 s each on 16 vCPUs (AMD EPYC, Intel Xeon).", "rev-vdW-DF2 single point on a slab, with a search for lower electronic states, 3 runs (64 to 72 atoms): 138 to 294 s each on 16 vCPUs (Intel Xeon).", "r²SCAN+rVV10 single point on a slab, with a search for lower electronic states, 2 runs (64 to 72 atoms): 241 to 544 s each on 16 vCPUs (AMD EPYC, Intel Xeon).", "optB88-vdW single point on a slab, with a search for lower electronic states, 2 runs (64 to 72 atoms): 277 to 315 s each on 16 vCPUs (Intel Xeon).", "RPBE single point on a slab, with a search for lower electronic states, 2 runs (64 to 72 atoms): 124 to 155 s each on 16 vCPUs (AMD EPYC).", "rev-vdW-DF2 force constants of an adsorbate by finite differences in the DFT code, 2 runs (72 atoms): 514 to 690 s each on 16 vCPUs (AMD EPYC, Intel Xeon)."]}